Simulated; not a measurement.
{"formula": "La2Ni4Sn3Ge", "space_group": "P-4m2", "property": "plasma frequency and Fermi velocity", "method": {"name": "r²SCAN", "program": "The DFT code and BoltzTraP2 26.3.1", "known_error": "In our tests on 28 metals, its plasma frequencies missed the measured ones by 13% in the median and were mostly too high, most of all in the magnets Fe and FeSn, at 1.7 and 2.6 times the measured."}, "notes": ["BoltzTraP2 interpolated the bands from 660 irreducible k-points. The sums over the Fermi surface are at 300 K, without spin–orbit coupling. The plasma frequency is Drude's, unscreened. All electrons are taken to have one mean free path λ, which isn't calculated. Correlations that make electrons heavier are left out."], "values": {"plasma_frequency_eV": 4.23, "rms_fermi_velocity_1e5_m_per_s": 4.55, "resistivity_times_mean_free_path_1e-16_ohm_m2": 13.0, "lowest_plasma_frequency_eV": 3.3, "highest_plasma_frequency_eV": 4.63, "resistivity_times_mean_free_path_along_best_axis_1e-16_ohm_m2": 10.9, "resistivity_times_mean_free_path_along_worst_axis_1e-16_ohm_m2": 21.6}, "structure": {"cell": {"a": 4.415, "c": 10.041}, "sites": [["La", "2g", 0, 0.5, 0.2492], ["Ni", "1a", 0, 0, 0], ["Ni", "1b", 0.5, 0.5, 0], ["Ni", "2g", 0, 0.5, 0.6175], ["Sn", "1c", 0.5, 0.5, 0.5], ["Sn", "2g", 0, 0.5, 0.8729], ["Ge", "1d", 0, 0, 0.5]], "relaxed_in": "r²SCAN", "starting_structure": "a calculated one from the Alexandria database"}, "ground_state": {"method": "r²SCAN", "program": "dft", "energy_above_hull_meV_per_atom": 33, "magnetic_order": "none"}, "notes_on_the_results": {"notes": ["The plasma frequency is 4.63 eV in the ab plane and 3.30 along c, with a root mean square of 4.23. On their own k-mesh, these sums have 0.65 states per eV and atom at the Fermi level.", "The resistivity times λ is 10.9 × 10⁻¹⁶ Ω m² in the ab plane and 21.6 along c, with a harmonic mean of 13.0."]}, "run_times": {"this_property": ["r²SCAN single point with band energies (10 atoms, 256 k-points, bands at 50 k-points): 36 s on 4 vCPUs (AMD EPYC).", "r²SCAN single point with band energies, 6 runs (10 atoms, 256 k-points): from 18 s (bands at 115 k-points) to 35 s (bands at 660 k-points) on 16 vCPUs (AMD EPYC), summing to 2.9 min.", "BoltzTraP2, band interpolation and Boltzmann transport, 4 runs (10 atoms, 7 bands): from 7 s (50 irreducible k-points) to 14 s (660 irreducible k-points) on 4 vCPUs (AMD EPYC), summing to 37 s.", "Together these used 51 vCPU-minutes."]}}